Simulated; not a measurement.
{"formula": "UVN2", "space_group": "Pnma", "property": "relaxed structure and formation energy", "method": {"name": "r²SCAN", "program": "dft", "known_error": "On compounds of Pa to Cm in our tests, with or without rVV10, it missed over 50 measured formation enthalpies by 0.07 to 0.08 eV per atom and 147 volumes by 2.2% on average."}, "notes": ["A learned potential took the relaxation's first steps, and DFT finished it. No distortion of lower symmetry was looked for, except any that an order of spins or orbitals brings, so the crystal may be unstable against one.", "The values with spin–orbit coupling rest on a further run, with no atom moved and the spins started along c. All the others leave it out. With Pa to Cm we haven't tested the coupling's effect on the formation energy against measurement, and it can differ much between functionals and between programs.", "The hull is built from a list of measured and predicted phases of these elements, in the same method. Most of those were relaxed by a learned potential and then loosely by DFT, which in a few left the potential's cell as it was.", "In our tests the cohesive energies of 22 transition metals missed by 0.4 eV per atom on average, and a compound carries its elements' errors in proportion.", "In our tests the cohesive energies of Th to Cm missed by up to 1 eV per atom.", "The states at the Fermi level are averaged over about 0.1 eV.", "A label such as N1 counts that element's sites, in the structure's order.", "The formation energy is relative to α-U, bcc V and N₂ molecules.", "Our list of phases has no other structure of this formula, so none was compared.", "A partly filled 5f shell has several states in r²SCAN, and a calculation can end in one that is up to 0.1 eV per atom above the lowest, with another gap and another ranking of the magnetic orders. In our tests, r²SCAN's volumes for metals with moments on uranium ran from 4% too small to 7% too large. In our tests against measurement, r²SCAN bound U₂N₃ too strongly, by 0.12 to 0.15 eV per atom, though it had UN's formation energy right.", "The moments on uranium are the spins alone, without the orbital moment, which opposes the spin and is usually as large or larger. The real moments on uranium, and their order, may be quite different, and in many such metals they vanish.", "Uranium has no stable isotope, so this crystal is radioactive.", "DFT can miss strong correlation in the 5f bands of uranium, so the real states at the Fermi level may be quite different.", "r²SCAN can give a metal moments that are too large, or that the real one lacks, and can choose the wrong order."], "caution": "Some of these results are doubtful; see the notes after them.", "values": {"formation_energy_eV_per_atom": -1.484, "energy_above_hull_meV_per_atom": 0, "cohesive_energy_eV_per_atom": 6.41, "band_gap_eV": 0.0, "states_at_fermi_level_per_eV_per_atom": 0.36, "unenhanced_sommerfeld_coefficient_mJ_per_K2_per_mol_of_atoms": 0.85, "density_g_per_cm3": 11.4, "volume_Å3_per_atom": 11.55, "magnetic_order": "antiferromagnetic", "kind_of_order_is_decided_in_this_method": false, "net_moment_μB_per_formula_unit": 0.0, "formation_energy_with_spin_orbit_eV_per_atom": -1.516, "band_gap_with_spin_orbit_eV": 0.0, "states_at_fermi_level_with_spin_orbit_per_eV_per_atom": 0.4, "dimensions_of_bonding": 3, "is_polar": false, "nearest_neighbours_Å": {"V–N": 2.05, "U–N": 2.34}, "neighbours": {"U": "7 N at 2.34 to 2.48 Å, 6 U (2 at 3.14 and 4 at 3.56 Å) and 7 V at 3.17 to 3.24 Å", "V": "5 N at 2.05 to 2.14 Å, 4 V (2 at 2.72 and 2 at 3.14 Å) and 7 U at 3.17 to 3.24 Å", "N1": "2 V at 2.13 and 2.14 Å and 4 U (2 at 2.34 and 2 at 2.40 Å)", "N2": "3 V (1 at 2.05 and 2 at 2.07 Å) and 3 U (1 at 2.35 and 2 at 2.48 Å)"}, "lowest_mixture_of_other_formulas": [{"formula": "U2N3", "space_group": "Ia-3", "share_of_atoms": 0.625, "formation_energy_eV_per_atom": -1.669, "structure_is_from": "the Materials Project"}, {"formula": "V2N", "space_group": "P-31m", "share_of_atoms": 0.375, "formation_energy_eV_per_atom": -1.094, "structure_is_from": "the Materials Project"}], "energy_above_that_mixture_meV_per_atom": -31}, "measured": ["Measured at an unlisted temperature: a = 5.451 Å, b = 3.185 Å and c = 10.667 Å (High Temperature Science 3, 29, 1971; COD 1539491). The relaxed volume is 0.2% smaller. In the measured cell, the relaxed fractional coordinates put every atom within 0.10 Å of its measured place.", "Measured: volume 11.57 Å³/atom (diffraction)."], "structure": {"cell": {"a": 5.499, "b": 3.142, "c": 10.695}, "sites": [["U", "4c", 0.0757, 0.25, 0.1444], ["V", "4c", 0.4301, 0.25, 0.9024], ["N", "4c", 0.1699, 0.25, 0.7534], ["N", "4c", 0.2408, 0.25, 0.4919]], "relaxed_in": "r²SCAN", "before_relaxation": {"source": "a measured one from the Crystallography Open Database", "space_group": "Pnma", "cell": {"a": 5.451, "b": 3.185, "c": 10.667}, "sites": [["U", "4c", 0.0819, 0.25, 0.1421], ["V", "4c", 0.4191, 0.25, 0.8986], ["N", "4c", 0.153, 0.25, 0.752], ["N", "4c", 0.251, 0.25, 0.495]]}}, "notes_on_the_results": {"notes": ["Through its 7 N, U shares faces with 2 U, edges with 4 U and 7 V, and corners with 4 U and 3 V. Through its 5 N, V shares edges with 7 U and 2 V, and corners with 3 U and 4 V (V–N–V 99 to 176°).", "The relaxed crystal is itself among the listed phases, one from the Materials Project, and the Materials Project or the COD lists a sample in its space group.", "The magnetic order is undecided, since the lowest states are too close to rank with confidence."]}, "run_times": {"relaxation_and_ground_state": ["r²SCAN single point, 2 runs (16 atoms): 52 s (60 k-points, spin-polarised) and 64 s (240 k-points, light settings) on 4 vCPUs (AMD EPYC).", "r²SCAN single point, 66 runs (spin-polarised): from 29 s (16 atoms, 240 k-points, light settings) to 9.0 min (32 atoms, 120 k-points, light settings) on 16 vCPUs (AMD EPYC), summing to 2.3 h.", "r²SCAN relaxation, 6 runs (16 atoms, 216 k-points, spin-polarised): from 2.3 min (8 steps) to 10 min (9 steps) on 16 vCPUs (AMD EPYC), summing to 39 min.", "r²SCAN single point with band energies (16 atoms, 504 k-points, bands at 322 k-points, spin-polarised): 5.0 min on 16 vCPUs (AMD EPYC).", "r²SCAN single point with density of states (16 atoms, 120 k-points, 960-point k-mesh for the density of states, spin-polarised): 1.9 min on 16 vCPUs (AMD EPYC).", "r²SCAN+SOC single point with density of states (16 atoms, 120 k-points, 960-point k-mesh for the density of states): 8.8 min on 16 vCPUs (AMD EPYC).", "Together these used 51 vCPU-hours."]}}